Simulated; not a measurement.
{"material": "amorphous Mg₀.₆B₀.₄O₁.₂ on 4H-SiC", "family": "amorphous insulators on GaN and silicon carbide", "design": {"channel": "4H-SiC", "host": "Mg", "guest": "B", "share": 0.4, "nitrogen": 0}, "what": "one periodic stack of amorphous Mg₀.₆B₀.₄O₁.₂ and 4H-SiC(0001), with two interfaces", "formula": "Mg33B22C120H24O78Si120", "method": "Quenched from the melt with the learned potential PET-MAD, and partly relaxed in r²SCAN with the channel's inner planes held. The barriers use this stack's line-up, HSE06 edges for the channel, and dielectric-dependent PBE0 edges for the vibrating glass. The channel is two mirrored halves, whose backs are capped with hydrogen and face each other across a gap.", "check_against_measurements": {"summary": "Barriers for holes were compared with 18 photoemission values from three groups, mostly of simple oxides on GaN. A change of insulator within one group's values was 0.63 eV off, against 1.03 eV for predicting no change, but among the metal oxides alone it was hardly better than predicting no change. Barriers for electrons failed the same check (1.6 eV off, no better than no change), and oxynitrides, the interface's own dipole and the other properties are unchecked.", "properties": {"barrier for holes": {"bar": "missed, with an error in a change of 0.63 eV, where 0.5 was allowed and predicting no change gives 1.03", "least_change_taken_as_resolved": "0.65 eV"}}, "failed": {"barrier for electrons": "an error in a change of 1.63 eV, against a bar of 0.50 and 1.60 for predicting no change"}}, "known_limit": "Against 12 measured cases on GaN and SiC, ten of this method's conduction edges were within about 0.8 eV, as often high as low. MgO's was about 3 eV too low, and that of an oxide of Al and Ti 1.5 eV too high. So a change in the barrier for electrons between insulators was no better than predicting none.", "caveats": ["By our own rule, a cell is partly crystallised if its cations' strongest Bragg peak is over half a perfect crystal's. Glassy ones have 0.15 to 0.4 of it, and some lie between.", "The hybrid's gaps of these glasses can miss those of real films by about 2 eV either way. Silica's is 9.9 eV against a measured 8.9 (Afanas'ev and Stesmans, 2000), and MgO's barriers on GaN are 2.3 eV for holes and 0.1 for electrons, against a measured 1.2 and 2.8 (Supardan and colleagues, 2019)."], "why_null": "On GaN, this method put the conduction edge about 3 eV too low for MgO, and 1.5 eV too high for an oxide of Al and Ti, so it gives no barrier for electrons for insulators like those.", "quench_ps": 13.8, "partly_crystallised": false, "strongest_bragg_peak_of_the_cations": 0.153, "barriers_ev": {"electrons": null, "holes": 2.982}, "r2scan_gap_at_one_k_point_ev": 2.807, "largest_force_left_ev_angstrom": 0.044, "structure_from_learned_potential": {"lattice_angstrom": [[9.228, 5.328, 0.0], [-9.228, 5.328, 0.0], [0.0, 0.0, 45.135]], "sites_fractional": [["Si", 0.9953, 0.498, 0.6058], ["Si", 0.1645, 0.8328, 0.6077], ["Si", 0.9992, 0.0029, 0.6072], ["Si", 0.1664, 0.3337, 0.6094], ["Si", 0.3292, 0.6648, 0.6082], ["Si", 0.3406, 0.1679, 0.6062], ["Si", 0.5025, 0.5022, 0.6089], ["Si", 0.6647, 0.8325, 0.6073], ["Si", 0.4993, 0.0047, 0.6064], ["Si", 0.6744, 0.3408, 0.6057], ["Si", 0.8332, 0.6702, 0.6077], ["Si", 0.8327, 0.1655, 0.609], ["C", 0.1638, 0.6655, 0.5936], ["C", 0.3318, 0.9988, 0.5928], ["C", 0.1712, 0.1697, 0.5946], ["C", 0.3337, 0.5001, 0.5948], ["C", 0.4967, 0.8349, 0.5944], ["C", 0.5041, 0.3368, 0.5935], ["C", 0.6656, 0.6667, 0.5932], ["C", 0.832, 0.0004, 0.5931], ["C", 0.6672, 0.1692, 0.5937], ["C", 0.8355, 0.5052, 0.592], ["C", 0.0006, 0.8358, 0.5935], ["C", 0.0001, 0.3328, 0.5939], ["Si", 0.166, 0.6663, 0.5515], ["Si", 0.3327, 0.9995, 0.551], ["Si", 0.1675, 0.1675, 0.5519], ["Si", 0.3333, 0.4999, 0.5522], ["Si", 0.4993, 0.8336, 0.5518], ["Si", 0.5008, 0.3344, 0.5514], ["Si", 0.6664, 0.6666, 0.5516], ["Si", 0.833, 0.9999, 0.5516], ["Si", 0.6669, 0.1668, 0.5515], ["Si", 0.8338, 0.5012, 0.5507], ["Si", 0.9998, 0.8336, 0.5517], ["Si", 0.0002, 0.3329, 0.5518], ["C", 0.1667, 0.5, 0.5375], ["C", 0.3333, 0.8333, 0.5375], ["C", 0.1667, 1.0, 0.5375], ["C", 0.3333, 0.3333, 0.5375], ["C", 0.5, 0.6667, 0.5375], ["C", 0.5, 0.1667, 0.5375], ["C", 0.6667, 0.5, 0.5375], ["C", 0.8333, 0.8333, 0.5375], ["C", 0.6667, 1.0, 0.5375], ["C", 0.8333, 0.3333, 0.5375], ["C", 0.0, 0.6667, 0.5375], ["C", 0.0, 0.1667, 0.5375], ["Si", 0.1667, 0.5, 0.4956], ["Si", 0.3333, 0.8333, 0.4956], ["Si", 0.1667, 1.0, 0.4956], ["Si", 0.3333, 0.3333, 0.4956], ["Si", 0.5, 0.6667, 0.4956], ["Si", 0.5, 0.1667, 0.4956], ["Si", 0.6667, 0.5, 0.4956], ["Si", 0.8333, 0.8333, 0.4956], ["Si", 0.6667, 1.0, 0.4956], ["Si", 0.8333, 0.3333, 0.4956], ["Si", 0.0, 0.6667, 0.4956], ["Si", 0.0, 0.1667, 0.4956], ["C", 0.1667, 0.6667, 0.4816], ["C", 0.3333, 0.0, 0.4816], ["C", 0.1667, 0.1667, 0.4816], ["C", 0.3333, 0.5, 0.4816], ["C", 0.5, 0.8333, 0.4816], ["C", 0.5, 0.3333, 0.4816], ["C", 0.6667, 0.6667, 0.4816], ["C", 0.8333, 0.0, 0.4816], ["C", 0.6667, 0.1667, 0.4816], ["C", 0.8333, 0.5, 0.4816], ["C", 0.0, 0.8333, 0.4816], ["C", 0.0, 0.3333, 0.4816], ["Si", 0.1667, 0.6667, 0.4398], ["Si", 0.3333, 0.0, 0.4398], ["Si", 0.1667, 0.1667, 0.4398], ["Si", 0.3333, 0.5, 0.4398], ["Si", 0.5, 0.8333, 0.4398], ["Si", 0.5, 0.3333, 0.4398], ["Si", 0.6667, 0.6667, 0.4398], ["Si", 0.8333, 0.0, 0.4398], ["Si", 0.6667, 0.1667, 0.4398], ["Si", 0.8333, 0.5, 0.4398], ["Si", 0.0, 0.8333, 0.4398], ["Si", 0.0, 0.3333, 0.4398], ["C", 1.0, 0.5, 0.426], ["C", 0.1667, 0.8333, 0.426], ["C", 0.0, 0.0, 0.426], ["C", 0.1667, 0.3333, 0.426], ["C", 0.3333, 0.6667, 0.426], ["C", 0.3333, 0.1667, 0.426], ["C", 0.5, 0.5, 0.426], ["C", 0.6667, 0.8333, 0.426], ["C", 0.5, 1.0, 0.426], ["C", 0.6667, 0.3333, 0.426], ["C", 0.8333, 0.6667, 0.426], ["C", 0.8333, 0.1667, 0.426], ["Si", 1.0, 0.5, 0.384], ["Si", 0.1667, 0.8333, 0.384], ["Si", 0.0, 0.0, 0.384], ["Si", 0.1667, 0.3333, 0.384], ["Si", 0.3333, 0.6667, 0.384], ["Si", 0.3333, 0.1667, 0.384], ["Si", 0.5, 0.5, 0.384], ["Si", 0.6667, 0.8333, 0.384], ["Si", 0.5, 1.0, 0.384], ["Si", 0.6667, 0.3333, 0.384], ["Si", 0.8333, 0.6667, 0.384], ["Si", 0.8333, 0.1667, 0.384], ["C", 0.1667, 0.6667, 0.37], ["C", 0.3333, 0.0, 0.37], ["C", 0.1667, 0.1667, 0.37], ["C", 0.3333, 0.5, 0.37], ["C", 0.5, 0.8333, 0.37], ["C", 0.5, 0.3333, 0.37], ["C", 0.6667, 0.6667, 0.37], ["C", 0.8333, 0.0, 0.37], ["C", 0.6667, 0.1667, 0.37], ["C", 0.8333, 0.5, 0.37], ["C", 0.0, 0.8333, 0.37], ["C", 0.0, 0.3333, 0.37], ["H", 0.1667, 0.6667, 0.3463], ["H", 0.3333, 0.0, 0.3463], ["H", 0.1667, 0.1667, 0.3463], ["H", 0.3333, 0.5, 0.3463], ["H", 0.5, 0.8333, 0.3463], ["H", 0.5, 0.3333, 0.3463], ["H", 0.6667, 0.6667, 0.3463], ["H", 0.8333, 0.0, 0.3463], ["H", 0.6667, 0.1667, 0.3463], ["H", 0.8333, 0.5, 0.3463], ["H", 0.0, 0.8333, 0.3463], ["H", 0.0, 0.3333, 0.3463], ["Si", 0.9974, 0.4978, 0.002], ["Si", 0.165, 0.8394, 0.9974], ["Si", 0.9947, 0.0026, 0.0014], ["Si", 0.1663, 0.3354, 0.9992], ["Si", 0.3338, 0.6677, 0.9987], ["Si", 0.3341, 0.1718, 0.9994], ["Si", 0.5012, 0.503, 0.9993], ["Si", 0.6683, 0.8395, 0.0023], ["Si", 0.4953, 0.0029, 0.9985], ["Si", 0.6644, 0.3378, 0.9993], ["Si", 0.8346, 0.6703, 0.9999], ["Si", 0.8343, 0.1738, 0.002], ["C", 0.1658, 0.6696, 0.0118], ["C", 0.3309, 0.0025, 0.0135], ["C", 0.1641, 0.1679, 0.0132], ["C", 0.3334, 0.5016, 0.0133], ["C", 0.4991, 0.8363, 0.0132], ["C", 0.4997, 0.3375, 0.0141], ["C", 0.6673, 0.6705, 0.0136], ["C", 0.832, 0.0056, 0.0151], ["C", 0.6642, 0.1694, 0.0131], ["C", 0.8329, 0.503, 0.0142], ["C", 0.999, 0.837, 0.0135], ["C", 0.002, 0.3358, 0.0153], ["Si", 0.1669, 0.6677, 0.055], ["Si", 0.3328, 0.0003, 0.0553], ["Si", 0.1665, 0.1669, 0.0555], ["Si", 0.3333, 0.5001, 0.0554], ["Si", 0.4995, 0.8338, 0.0556], ["Si", 0.4999, 0.334, 0.0557], ["Si", 0.6665, 0.6667, 0.0558], ["Si", 0.8331, 0.0011, 0.0567], ["Si", 0.6656, 0.167, 0.0555], ["Si", 0.833, 0.5004, 0.0559], ["Si", 0.0004, 0.834, 0.0556], ["Si", 0.0008, 0.3339, 0.0565], ["C", 0.1667, 0.5, 0.0696], ["C", 0.3333, 0.8333, 0.0696], ["C", 0.1667, 1.0, 0.0696], ["C", 0.3333, 0.3333, 0.0696], ["C", 0.5, 0.6667, 0.0696], ["C", 0.5, 0.1667, 0.0696], ["C", 0.6667, 0.5, 0.0696], ["C", 0.8333, 0.8333, 0.0696], ["C", 0.6667, 1.0, 0.0696], ["C", 0.8333, 0.3333, 0.0696], ["C", 0.0, 0.6667, 0.0696], ["C", 0.0, 0.1667, 0.0696], ["Si", 0.1667, 0.5, 0.1116], ["Si", 0.3333, 0.8333, 0.1116], ["Si", 0.1667, 1.0, 0.1116], ["Si", 0.3333, 0.3333, 0.1116], ["Si", 0.5, 0.6667, 0.1116], ["Si", 0.5, 0.1667, 0.1116], ["Si", 0.6667, 0.5, 0.1116], ["Si", 0.8333, 0.8333, 0.1116], ["Si", 0.6667, 1.0, 0.1116], ["Si", 0.8333, 0.3333, 0.1116], ["Si", 0.0, 0.6667, 0.1116], ["Si", 0.0, 0.1667, 0.1116], ["C", 0.1667, 0.6667, 0.1255], ["C", 0.3333, 0.0, 0.1255], ["C", 0.1667, 0.1667, 0.1255], ["C", 0.3333, 0.5, 0.1255], ["C", 0.5, 0.8333, 0.1255], ["C", 0.5, 0.3333, 0.1255], ["C", 0.6667, 0.6667, 0.1255], ["C", 0.8333, 0.0, 0.1255], ["C", 0.6667, 0.1667, 0.1255], ["C", 0.8333, 0.5, 0.1255], ["C", 0.0, 0.8333, 0.1255], ["C", 0.0, 0.3333, 0.1255], ["Si", 0.1667, 0.6667, 0.1674], ["Si", 0.3333, 0.0, 0.1674], ["Si", 0.1667, 0.1667, 0.1674], ["Si", 0.3333, 0.5, 0.1674], ["Si", 0.5, 0.8333, 0.1674], ["Si", 0.5, 0.3333, 0.1674], ["Si", 0.6667, 0.6667, 0.1674], ["Si", 0.8333, 0.0, 0.1674], ["Si", 0.6667, 0.1667, 0.1674], ["Si", 0.8333, 0.5, 0.1674], ["Si", 0.0, 0.8333, 0.1674], ["Si", 0.0, 0.3333, 0.1674], ["C", 1.0, 0.5, 0.1812], ["C", 0.1667, 0.8333, 0.1812], ["C", 0.0, 0.0, 0.1812], ["C", 0.1667, 0.3333, 0.1812], ["C", 0.3333, 0.6667, 0.1812], ["C", 0.3333, 0.1667, 0.1812], ["C", 0.5, 0.5, 0.1812], ["C", 0.6667, 0.8333, 0.1812], ["C", 0.5, 1.0, 0.1812], ["C", 0.6667, 0.3333, 0.1812], ["C", 0.8333, 0.6667, 0.1812], ["C", 0.8333, 0.1667, 0.1812], ["Si", 1.0, 0.5, 0.2231], ["Si", 0.1667, 0.8333, 0.2231], ["Si", 0.0, 0.0, 0.2231], ["Si", 0.1667, 0.3333, 0.2231], ["Si", 0.3333, 0.6667, 0.2231], ["Si", 0.3333, 0.1667, 0.2231], ["Si", 0.5, 0.5, 0.2231], ["Si", 0.6667, 0.8333, 0.2231], ["Si", 0.5, 1.0, 0.2231], ["Si", 0.6667, 0.3333, 0.2231], ["Si", 0.8333, 0.6667, 0.2231], ["Si", 0.8333, 0.1667, 0.2231], ["C", 0.1667, 0.6667, 0.2371], ["C", 0.3333, 0.0, 0.2371], ["C", 0.1667, 0.1667, 0.2371], ["C", 0.3333, 0.5, 0.2371], ["C", 0.5, 0.8333, 0.2371], ["C", 0.5, 0.3333, 0.2371], ["C", 0.6667, 0.6667, 0.2371], ["C", 0.8333, 0.0, 0.2371], ["C", 0.6667, 0.1667, 0.2371], ["C", 0.8333, 0.5, 0.2371], ["C", 0.0, 0.8333, 0.2371], ["C", 0.0, 0.3333, 0.2371], ["H", 0.1667, 0.6667, 0.2608], ["H", 0.3333, 0.0, 0.2608], ["H", 0.1667, 0.1667, 0.2608], ["H", 0.3333, 0.5, 0.2608], ["H", 0.5, 0.8333, 0.2608], ["H", 0.5, 0.3333, 0.2608], ["H", 0.6667, 0.6667, 0.2608], ["H", 0.8333, 0.0, 0.2608], ["H", 0.6667, 0.1667, 0.2608], ["H", 0.8333, 0.5, 0.2608], ["H", 0.0, 0.8333, 0.2608], ["H", 0.0, 0.3333, 0.2608], ["Mg", 0.1527, 0.4928, 0.6661], ["B", 0.8723, 0.242, 0.8992], ["O", 0.9263, 0.0759, 0.7026], ["O", 0.1861, 0.1403, 0.8523], ["O", 0.8252, 0.8557, 0.9236], ["O", 0.9408, 0.6565, 0.9045], ["O", 0.1825, 0.5636, 0.7828], ["O", 0.7756, 0.2218, 0.8772], ["O", 0.9662, 0.1917, 0.9022], ["O", 0.4219, 0.0307, 0.8491], ["O", 0.4295, 0.6371, 0.7675], ["O", 0.666, 0.3568, 0.8294], ["O", 0.2842, 0.8416, 0.8857], ["Mg", 0.3349, 0.8339, 0.6636], ["Mg", 0.1044, 0.6636, 0.8075], ["O", 0.1611, 0.5462, 0.7078], ["O", 0.6686, 0.3518, 0.9635], ["Mg", 0.5601, 0.0896, 0.8869], ["Mg", 0.336, 0.4971, 0.9412], ["Mg", 0.0052, 0.8457, 0.6645], ["Mg", 0.6613, 0.6593, 0.9359], ["O", 0.1607, 0.3324, 0.6461], ["B", 0.8285, 0.5774, 0.7631], ["O", 0.1856, 0.7367, 0.7373], ["B", 0.2412, 0.6872, 0.717], ["O", 0.8572, 0.2786, 0.7499], ["O", 0.6299, 0.4689, 0.706], ["Mg", 0.3054, 0.1771, 0.8875], ["O", 0.8789, 0.3385, 0.9224], ["O", 0.1687, 0.8345, 0.6442], ["B", 0.7694, 0.4957, 0.7081], ["O", 0.6343, 0.2651, 0.7643], ["B", 0.5577, 0.7969, 0.8922], ["Mg", 0.1074, 0.1603, 0.6735], ["Mg", 0.3199, 0.0219, 0.9378], ["Mg", 0.512, 0.8384, 0.7798], ["B", 0.5238, 0.8043, 0.7036], ["O", 0.5264, 0.4421, 0.8555], ["O", 0.1212, 0.9385, 0.7885], ["Mg", 0.4657, 0.3464, 0.6736], ["O", 0.4426, 0.3741, 0.7546], ["O", 0.9713, 0.4623, 0.9652], ["O", 0.4129, 0.9482, 0.7831], ["B", 0.9053, 0.3251, 0.9515], ["O", 0.6318, 0.9443, 0.7006], ["O", 0.8669, 0.8788, 0.7891], ["O", 0.0475, 0.5239, 0.8458], ["B", 0.2422, 0.102, 0.7085], ["O", 0.7232, 0.9501, 0.7619], ["O", 0.3411, 0.1842, 0.9638], ["Mg", 0.5033, 0.3298, 0.9361], ["O", 0.1266, 0.9918, 0.6944], ["O", 0.7849, 0.5435, 0.8637], ["Mg", 0.8415, 0.3339, 0.838], ["O", 0.8375, 0.8312, 0.6878], ["B", 0.2933, 0.5392, 0.7773], ["O", 0.8361, 0.6727, 0.6436], ["B", 0.8941, 0.9334, 0.7089], ["O", 0.7033, 0.3625, 0.6423], ["O", 0.3481, 0.6673, 0.9627], ["Mg", 0.5546, 0.5763, 0.7403], ["O", 0.1646, 0.338, 0.963], ["Mg", 0.7827, 0.9898, 0.6668], ["Mg", 0.7806, 0.0937, 0.7274], ["B", 0.6693, 0.8895, 0.8436], ["O", 0.5759, 0.9226, 0.9034], ["O", 0.3105, 0.0825, 0.732], ["O", 0.0157, 0.2909, 0.839], ["Mg", 0.0278, 0.5172, 0.7473], ["Mg", 0.197, 0.2828, 0.8222], ["O", 0.5832, 0.7758, 0.8634], ["B", 0.0202, 0.9791, 0.7913], ["O", 0.6548, 0.8235, 0.6429], ["O", 0.5409, 0.6868, 0.7056], ["O", 0.3784, 0.7869, 0.7033], ["O", 0.6062, 0.9136, 0.8194], ["B", 0.6486, 0.4441, 0.8498], ["O", 0.9613, 0.996, 0.9643], ["B", 0.7998, 0.5748, 0.893], ["Mg", 0.4976, 0.8421, 0.9425], ["Mg", 0.6628, 0.6742, 0.6684], ["O", 0.9705, 0.4834, 0.6435], ["O", 0.9986, 0.0083, 0.6431], ["O", 0.8882, 0.8882, 0.738], ["Mg", 0.1304, 0.1925, 0.9309], ["O", 0.3782, 0.1731, 0.6428], ["Mg", 0.2545, 0.9222, 0.7581], ["B", 0.828, 0.9115, 0.9499], ["O", 0.8412, 0.4651, 0.6864], ["B", 0.3504, 0.3341, 0.7774], ["O", 0.1547, 0.0333, 0.9152], ["O", 0.479, 0.9915, 0.9627], ["B", 0.8336, 0.4378, 0.6568], ["O", 0.0437, 0.1126, 0.7984], ["O", 0.69, 0.8568, 0.9644], ["O", 0.8524, 0.1952, 0.9652], ["B", 0.3034, 0.8973, 0.8582], ["O", 0.689, 0.5165, 0.9132], ["O", 0.3095, 0.66, 0.6443], ["Mg", 0.2532, 0.0481, 0.822], ["O", 0.1873, 0.828, 0.8381], ["O", 0.8276, 0.1602, 0.6443], ["O", 0.8559, 0.5531, 0.733], ["B", 0.1116, 0.4352, 0.8458], ["B", 0.4629, 0.1251, 0.6586], ["O", 0.2627, 0.3949, 0.783], ["O", 0.1585, 0.8505, 0.9615], ["B", 0.7542, 0.2536, 0.7709], ["Mg", 0.5023, 0.2516, 0.7299], ["O", 0.5078, 0.5089, 0.9626], ["Mg", 0.8363, 0.062, 0.8054], ["O", 0.5079, 0.179, 0.6852], ["O", 0.8368, 0.674, 0.9635], ["O", 0.932, 0.5807, 0.7815], ["Mg", 0.5476, 0.0691, 0.8127], ["O", 0.5008, 0.6729, 0.9106], ["O", 0.361, 0.2544, 0.8002], ["O", 0.5124, 0.501, 0.6452], ["O", 0.4848, 0.0181, 0.6444], ["O", 0.2522, 0.4767, 0.8503], ["Mg", 0.8348, 0.5094, 0.9417], ["Mg", 0.0871, 0.688, 0.8733], ["Mg", 0.995, 0.1114, 0.8651], ["Mg", 0.4123, 0.5051, 0.8766], ["O", 0.3253, 0.3568, 0.9105], ["O", 0.7047, 0.5754, 0.7701], ["O", 0.7617, 0.2034, 0.7997], ["O", 0.4625, 0.1681, 0.909], ["Mg", 0.5866, 0.382, 0.7913], ["B", 0.8201, 0.9002, 0.7622], ["O", 0.8126, 0.9775, 0.8472], ["Mg", 0.0123, 0.8459, 0.9313], ["O", 0.2894, 0.2428, 0.6978]]}, "structure_after_r2scan": {"lattice_angstrom": [[9.228, 5.328, 0.0], [-9.228, 5.328, 0.0], [0.0, 0.0, 45.135]], "sites_fractional": [["Si", 0.9955, 0.496, 0.6054], ["Si", 0.166, 0.8314, 0.608], ["Si", 0.0009, 0.0006, 0.6071], ["Si", 0.1673, 0.3324, 0.6088], ["Si", 0.3298, 0.6628, 0.608], ["Si", 0.3415, 0.1662, 0.6061], ["Si", 0.503, 0.4998, 0.6092], ["Si", 0.6658, 0.83, 0.6075], ["Si", 0.5003, 0.0022, 0.6062], ["Si", 0.6742, 0.3377, 0.6055], ["Si", 0.8329, 0.6668, 0.6072], ["Si", 0.8334, 0.1622, 0.6091], ["C", 0.1644, 0.6642, 0.5936], ["C", 0.3326, 0.9972, 0.5928], ["C", 0.172, 0.168, 0.5945], ["C", 0.3348, 0.4988, 0.5947], ["C", 0.498, 0.8329, 0.5945], ["C", 0.5044, 0.335, 0.5935], ["C", 0.6657, 0.6645, 0.5933], ["C", 0.833, 0.9979, 0.5932], ["C", 0.6681, 0.1669, 0.5937], ["C", 0.8352, 0.5025, 0.5917], ["C", 0.0014, 0.8335, 0.5936], ["C", 0.0002, 0.3308, 0.5938], ["Si", 0.1659, 0.6661, 0.5516], ["Si", 0.3326, 0.9991, 0.5511], ["Si", 0.1678, 0.1672, 0.5519], ["Si", 0.3337, 0.4998, 0.5522], ["Si", 0.4995, 0.8332, 0.5519], ["Si", 0.5009, 0.3343, 0.5514], ["Si", 0.6663, 0.6661, 0.5517], ["Si", 0.8331, 0.9995, 0.5517], ["Si", 0.6671, 0.1664, 0.5515], ["Si", 0.8336, 0.5008, 0.5507], ["Si", 0.0, 0.8332, 0.5517], ["Si", 0.0001, 0.3324, 0.5518], ["C", 0.1667, 0.5, 0.5375], ["C", 0.3333, 0.8333, 0.5375], ["C", 0.1667, 1.0, 0.5375], ["C", 0.3333, 0.3333, 0.5375], ["C", 0.5, 0.6667, 0.5375], ["C", 0.5, 0.1667, 0.5375], ["C", 0.6667, 0.5, 0.5375], ["C", 0.8333, 0.8333, 0.5375], ["C", 0.6667, 1.0, 0.5375], ["C", 0.8333, 0.3333, 0.5375], ["C", 0.0, 0.6667, 0.5375], ["C", 0.0, 0.1667, 0.5375], ["Si", 0.1667, 0.5, 0.4956], ["Si", 0.3333, 0.8333, 0.4956], ["Si", 0.1667, 1.0, 0.4956], ["Si", 0.3333, 0.3333, 0.4956], ["Si", 0.5, 0.6667, 0.4956], ["Si", 0.5, 0.1667, 0.4956], ["Si", 0.6667, 0.5, 0.4956], ["Si", 0.8333, 0.8333, 0.4956], ["Si", 0.6667, 1.0, 0.4956], ["Si", 0.8333, 0.3333, 0.4956], ["Si", 0.0, 0.6667, 0.4956], ["Si", 0.0, 0.1667, 0.4956], ["C", 0.1667, 0.6667, 0.4816], ["C", 0.3333, 0.0, 0.4816], ["C", 0.1667, 0.1667, 0.4816], ["C", 0.3333, 0.5, 0.4816], ["C", 0.5, 0.8333, 0.4816], ["C", 0.5, 0.3333, 0.4816], ["C", 0.6667, 0.6667, 0.4816], ["C", 0.8333, 0.0, 0.4816], ["C", 0.6667, 0.1667, 0.4816], ["C", 0.8333, 0.5, 0.4816], ["C", 0.0, 0.8333, 0.4816], ["C", 0.0, 0.3333, 0.4816], ["Si", 0.1667, 0.6667, 0.4398], ["Si", 0.3333, 0.0, 0.4398], ["Si", 0.1667, 0.1667, 0.4398], ["Si", 0.3333, 0.5, 0.4398], ["Si", 0.5, 0.8333, 0.4398], ["Si", 0.5, 0.3333, 0.4398], ["Si", 0.6667, 0.6667, 0.4398], ["Si", 0.8333, 0.0, 0.4398], ["Si", 0.6667, 0.1667, 0.4398], ["Si", 0.8333, 0.5, 0.4398], ["Si", 0.0, 0.8333, 0.4398], ["Si", 0.0, 0.3333, 0.4398], ["C", 1.0, 0.5, 0.426], ["C", 0.1667, 0.8333, 0.426], ["C", 0.0, 0.0, 0.426], ["C", 0.1667, 0.3333, 0.426], ["C", 0.3333, 0.6667, 0.426], ["C", 0.3333, 0.1667, 0.426], ["C", 0.5, 0.5, 0.426], ["C", 0.6667, 0.8333, 0.426], ["C", 0.5, 1.0, 0.426], ["C", 0.6667, 0.3333, 0.426], ["C", 0.8333, 0.6667, 0.426], ["C", 0.8333, 0.1667, 0.426], ["Si", 1.0, 0.5, 0.384], ["Si", 0.1667, 0.8333, 0.384], ["Si", 0.0, 0.0, 0.384], ["Si", 0.1667, 0.3333, 0.384], ["Si", 0.3333, 0.6667, 0.384], ["Si", 0.3333, 0.1667, 0.384], ["Si", 0.5, 0.5, 0.384], ["Si", 0.6667, 0.8333, 0.384], ["Si", 0.5, 1.0, 0.384], ["Si", 0.6667, 0.3333, 0.384], ["Si", 0.8333, 0.6667, 0.384], ["Si", 0.8333, 0.1667, 0.384], ["C", 0.1667, 0.6667, 0.37], ["C", 0.3333, 0.0, 0.37], ["C", 0.1667, 0.1667, 0.37], ["C", 0.3333, 0.5, 0.37], ["C", 0.5, 0.8333, 0.37], ["C", 0.5, 0.3333, 0.37], ["C", 0.6667, 0.6667, 0.37], ["C", 0.8333, 0.0, 0.37], ["C", 0.6667, 0.1667, 0.37], ["C", 0.8333, 0.5, 0.37], ["C", 0.0, 0.8333, 0.37], ["C", 0.0, 0.3333, 0.37], ["H", 0.1667, 0.6667, 0.3463], ["H", 0.3333, 0.0, 0.3463], ["H", 0.1667, 0.1667, 0.3463], ["H", 0.3333, 0.5, 0.3463], ["H", 0.5, 0.8333, 0.3463], ["H", 0.5, 0.3333, 0.3463], ["H", 0.6667, 0.6667, 0.3463], ["H", 0.8333, 0.0, 0.3463], ["H", 0.6667, 0.1667, 0.3463], ["H", 0.8333, 0.5, 0.3463], ["H", 0.0, 0.8333, 0.3463], ["H", 0.0, 0.3333, 0.3463], ["Si", 0.997, 0.4949, 0.0017], ["Si", 0.1643, 0.8354, 0.9976], ["Si", 0.9944, 0.9996, 0.0013], ["Si", 0.1658, 0.3327, 0.9992], ["Si", 0.3332, 0.6641, 0.9986], ["Si", 0.3328, 0.1682, 0.9993], ["Si", 0.5004, 0.4994, 0.9995], ["Si", 0.6684, 0.8365, 0.0021], ["Si", 0.4947, 0.9989, 0.9984], ["Si", 0.6635, 0.3336, 0.9991], ["Si", 0.8344, 0.667, 0.9999], ["Si", 0.8339, 0.171, 0.0018], ["C", 0.1655, 0.6666, 0.0118], ["C", 0.3307, 0.9998, 0.0133], ["C", 0.1636, 0.1652, 0.0131], ["C", 0.333, 0.4988, 0.0134], ["C", 0.4991, 0.8333, 0.0131], ["C", 0.499, 0.3339, 0.014], ["C", 0.6672, 0.6677, 0.0135], ["C", 0.8318, 0.003, 0.0149], ["C", 0.6637, 0.166, 0.013], ["C", 0.8324, 0.4998, 0.014], ["C", 0.9986, 0.8344, 0.0135], ["C", 0.0016, 0.3333, 0.0152], ["Si", 0.1666, 0.6669, 0.055], ["Si", 0.3327, 0.9999, 0.0551], ["Si", 0.1662, 0.1663, 0.0554], ["Si", 0.3331, 0.4995, 0.0554], ["Si", 0.4996, 0.8332, 0.0554], ["Si", 0.4998, 0.3332, 0.0556], ["Si", 0.6665, 0.6663, 0.0557], ["Si", 0.833, 0.0007, 0.0565], ["Si", 0.6654, 0.1664, 0.0553], ["Si", 0.8329, 0.4999, 0.0558], ["Si", 0.0003, 0.8336, 0.0555], ["Si", 0.0008, 0.3334, 0.0564], ["C", 0.1667, 0.5, 0.0696], ["C", 0.3333, 0.8333, 0.0696], ["C", 0.1667, 1.0, 0.0696], ["C", 0.3333, 0.3333, 0.0696], ["C", 0.5, 0.6667, 0.0696], ["C", 0.5, 0.1667, 0.0696], ["C", 0.6667, 0.5, 0.0696], ["C", 0.8333, 0.8333, 0.0696], ["C", 0.6667, 1.0, 0.0696], ["C", 0.8333, 0.3333, 0.0696], ["C", 0.0, 0.6667, 0.0696], ["C", 0.0, 0.1667, 0.0696], ["Si", 0.1667, 0.5, 0.1116], ["Si", 0.3333, 0.8333, 0.1116], ["Si", 0.1667, 1.0, 0.1116], ["Si", 0.3333, 0.3333, 0.1116], ["Si", 0.5, 0.6667, 0.1116], ["Si", 0.5, 0.1667, 0.1116], ["Si", 0.6667, 0.5, 0.1116], ["Si", 0.8333, 0.8333, 0.1116], ["Si", 0.6667, 1.0, 0.1116], ["Si", 0.8333, 0.3333, 0.1116], ["Si", 0.0, 0.6667, 0.1116], ["Si", 0.0, 0.1667, 0.1116], ["C", 0.1667, 0.6667, 0.1255], ["C", 0.3333, 0.0, 0.1255], ["C", 0.1667, 0.1667, 0.1255], ["C", 0.3333, 0.5, 0.1255], ["C", 0.5, 0.8333, 0.1255], ["C", 0.5, 0.3333, 0.1255], ["C", 0.6667, 0.6667, 0.1255], ["C", 0.8333, 0.0, 0.1255], ["C", 0.6667, 0.1667, 0.1255], ["C", 0.8333, 0.5, 0.1255], ["C", 0.0, 0.8333, 0.1255], ["C", 0.0, 0.3333, 0.1255], ["Si", 0.1667, 0.6667, 0.1674], ["Si", 0.3333, 0.0, 0.1674], ["Si", 0.1667, 0.1667, 0.1674], ["Si", 0.3333, 0.5, 0.1674], ["Si", 0.5, 0.8333, 0.1674], ["Si", 0.5, 0.3333, 0.1674], ["Si", 0.6667, 0.6667, 0.1674], ["Si", 0.8333, 0.0, 0.1674], ["Si", 0.6667, 0.1667, 0.1674], ["Si", 0.8333, 0.5, 0.1674], ["Si", 0.0, 0.8333, 0.1674], ["Si", 0.0, 0.3333, 0.1674], ["C", 1.0, 0.5, 0.1812], ["C", 0.1667, 0.8333, 0.1812], ["C", 0.0, 0.0, 0.1812], ["C", 0.1667, 0.3333, 0.1812], ["C", 0.3333, 0.6667, 0.1812], ["C", 0.3333, 0.1667, 0.1812], ["C", 0.5, 0.5, 0.1812], ["C", 0.6667, 0.8333, 0.1812], ["C", 0.5, 1.0, 0.1812], ["C", 0.6667, 0.3333, 0.1812], ["C", 0.8333, 0.6667, 0.1812], ["C", 0.8333, 0.1667, 0.1812], ["Si", 1.0, 0.5, 0.2231], ["Si", 0.1667, 0.8333, 0.2231], ["Si", 0.0, 0.0, 0.2231], ["Si", 0.1667, 0.3333, 0.2231], ["Si", 0.3333, 0.6667, 0.2231], ["Si", 0.3333, 0.1667, 0.2231], ["Si", 0.5, 0.5, 0.2231], ["Si", 0.6667, 0.8333, 0.2231], ["Si", 0.5, 1.0, 0.2231], ["Si", 0.6667, 0.3333, 0.2231], ["Si", 0.8333, 0.6667, 0.2231], ["Si", 0.8333, 0.1667, 0.2231], ["C", 0.1667, 0.6667, 0.2371], ["C", 0.3333, 0.0, 0.2371], ["C", 0.1667, 0.1667, 0.2371], ["C", 0.3333, 0.5, 0.2371], ["C", 0.5, 0.8333, 0.2371], ["C", 0.5, 0.3333, 0.2371], ["C", 0.6667, 0.6667, 0.2371], ["C", 0.8333, 0.0, 0.2371], ["C", 0.6667, 0.1667, 0.2371], ["C", 0.8333, 0.5, 0.2371], ["C", 0.0, 0.8333, 0.2371], ["C", 0.0, 0.3333, 0.2371], ["H", 0.1667, 0.6667, 0.2608], ["H", 0.3333, 0.0, 0.2608], ["H", 0.1667, 0.1667, 0.2608], ["H", 0.3333, 0.5, 0.2608], ["H", 0.5, 0.8333, 0.2608], ["H", 0.5, 0.3333, 0.2608], ["H", 0.6667, 0.6667, 0.2608], ["H", 0.8333, 0.0, 0.2608], ["H", 0.6667, 0.1667, 0.2608], ["H", 0.8333, 0.5, 0.2608], ["H", 0.0, 0.8333, 0.2608], ["H", 0.0, 0.3333, 0.2608], ["Mg", 0.1516, 0.4891, 0.6653], ["B", 0.8779, 0.2279, 0.8997], ["O", 0.9346, 0.0767, 0.701], ["O", 0.1838, 0.1113, 0.8526], ["O", 0.8258, 0.8471, 0.9235], ["O", 0.9361, 0.6407, 0.9038], ["O", 0.1796, 0.5329, 0.7829], ["O", 0.7774, 0.2022, 0.878], ["O", 0.97, 0.1758, 0.9028], ["O", 0.4216, 0.9987, 0.8502], ["O", 0.4269, 0.6067, 0.7679], ["O", 0.6599, 0.3244, 0.8305], ["O", 0.28, 0.8064, 0.8864], ["Mg", 0.3396, 0.8298, 0.6642], ["Mg", 0.1031, 0.6348, 0.8076], ["O", 0.1597, 0.525, 0.7078], ["O", 0.6665, 0.3444, 0.9633], ["Mg", 0.5623, 0.0756, 0.8875], ["Mg", 0.3368, 0.4903, 0.9411], ["Mg", 0.9989, 0.834, 0.6632], ["Mg", 0.6622, 0.6511, 0.9368], ["O", 0.163, 0.3323, 0.6453], ["B", 0.8246, 0.5483, 0.7643], ["O", 0.1816, 0.7117, 0.7383], ["B", 0.2385, 0.6651, 0.7176], ["O", 0.8577, 0.2532, 0.7507], ["O", 0.6295, 0.4554, 0.7067], ["Mg", 0.3088, 0.1657, 0.8873], ["O", 0.8919, 0.333, 0.9216], ["O", 0.1716, 0.834, 0.6447], ["B", 0.7688, 0.4821, 0.7086], ["O", 0.6318, 0.2347, 0.7644], ["B", 0.5552, 0.7782, 0.8926], ["Mg", 0.1007, 0.1637, 0.6721], ["Mg", 0.3194, 0.0132, 0.9387], ["Mg", 0.5151, 0.8101, 0.7792], ["B", 0.522, 0.7875, 0.7044], ["O", 0.5155, 0.402, 0.8575], ["O", 0.1213, 0.9066, 0.7891], ["Mg", 0.4641, 0.3392, 0.6742], ["O", 0.4381, 0.3429, 0.754], ["O", 0.9721, 0.4587, 0.9648], ["O", 0.4138, 0.9187, 0.7827], ["B", 0.9122, 0.3215, 0.9512], ["O", 0.6273, 0.9283, 0.7011], ["O", 0.8666, 0.8477, 0.788], ["O", 0.0454, 0.4943, 0.8461], ["B", 0.2271, 0.0851, 0.7097], ["O", 0.7233, 0.9208, 0.7612], ["O", 0.3364, 0.1768, 0.9635], ["Mg", 0.5008, 0.3201, 0.9358], ["O", 0.0933, 0.9733, 0.6987], ["O", 0.7768, 0.5154, 0.864], ["Mg", 0.8405, 0.3059, 0.838], ["O", 0.842, 0.8262, 0.6887], ["B", 0.2909, 0.5088, 0.7777], ["O", 0.8344, 0.6646, 0.6431], ["B", 0.9375, 0.9403, 0.7075], ["O", 0.7034, 0.3575, 0.6422], ["O", 0.3473, 0.661, 0.9626], ["Mg", 0.5512, 0.5498, 0.7405], ["O", 0.165, 0.3336, 0.963], ["Mg", 0.7838, 0.9815, 0.6681], ["Mg", 0.7869, 0.0691, 0.7279], ["B", 0.6709, 0.8615, 0.844], ["O", 0.5753, 0.906, 0.9028], ["O", 0.3008, 0.0559, 0.7305], ["O", 0.0136, 0.261, 0.839], ["Mg", 0.0248, 0.4898, 0.7476], ["Mg", 0.1923, 0.2506, 0.8224], ["O", 0.5824, 0.751, 0.8641], ["B", 0.0191, 0.9465, 0.7911], ["O", 0.658, 0.8192, 0.6432], ["O", 0.5396, 0.6704, 0.7066], ["O", 0.3745, 0.7678, 0.7038], ["O", 0.6093, 0.884, 0.8193], ["B", 0.6407, 0.41, 0.851], ["O", 0.962, 0.9919, 0.9639], ["B", 0.7943, 0.5567, 0.8928], ["Mg", 0.4962, 0.834, 0.9424], ["Mg", 0.6674, 0.6711, 0.6688], ["O", 0.9707, 0.4812, 0.643], ["O", 0.0053, 0.0042, 0.643], ["O", 0.9194, 0.9021, 0.7385], ["Mg", 0.1366, 0.182, 0.9324], ["O", 0.3822, 0.1707, 0.6428], ["Mg", 0.2546, 0.8987, 0.7582], ["B", 0.8291, 0.9062, 0.9495], ["O", 0.8434, 0.4604, 0.6861], ["B", 0.3483, 0.3036, 0.7774], ["O", 0.1541, 0.021, 0.9148], ["O", 0.4778, 0.9841, 0.9625], ["B", 0.834, 0.4346, 0.6564], ["O", 0.0432, 0.0804, 0.7984], ["O", 0.6909, 0.8521, 0.964], ["O", 0.8533, 0.1914, 0.965], ["B", 0.3018, 0.8656, 0.8592], ["O", 0.6851, 0.5059, 0.9134], ["O", 0.3092, 0.6571, 0.6441], ["Mg", 0.2492, 0.017, 0.8231], ["O", 0.1862, 0.7989, 0.8387], ["O", 0.83, 0.1526, 0.6444], ["O", 0.8538, 0.5301, 0.7339], ["B", 0.1096, 0.4052, 0.846], ["B", 0.4643, 0.1198, 0.6583], ["O", 0.2615, 0.365, 0.7835], ["O", 0.1573, 0.8433, 0.9617], ["B", 0.7526, 0.2245, 0.7713], ["Mg", 0.5008, 0.2206, 0.7297], ["O", 0.507, 0.5025, 0.9629], ["Mg", 0.837, 0.0317, 0.8057], ["O", 0.5063, 0.1691, 0.6855], ["O", 0.8371, 0.6679, 0.9634], ["O", 0.9268, 0.5479, 0.7824], ["Mg", 0.5446, 0.0347, 0.8132], ["O", 0.4979, 0.6569, 0.9115], ["O", 0.3598, 0.2233, 0.8001], ["O", 0.5127, 0.4957, 0.6455], ["O", 0.4862, 0.0133, 0.6442], ["O", 0.2506, 0.4476, 0.8504], ["Mg", 0.8324, 0.5012, 0.9421], ["Mg", 0.0825, 0.6577, 0.8737], ["Mg", 0.9943, 0.0801, 0.8674], ["Mg", 0.4141, 0.4865, 0.8769], ["O", 0.3279, 0.3438, 0.9113], ["O", 0.6995, 0.5442, 0.7711], ["O", 0.7585, 0.1723, 0.8], ["O", 0.4627, 0.1535, 0.9093], ["Mg", 0.5842, 0.3506, 0.7917], ["B", 0.8292, 0.8821, 0.7609], ["O", 0.8145, 0.9477, 0.8477], ["Mg", 0.0111, 0.8341, 0.9312], ["O", 0.2778, 0.2192, 0.6967]]}, "definitions": "The barrier for holes is the channel's valence edge less the insulator's, and that for electrons is the insulator's conduction edge less the channel's. By our own rule, the glass's valence edge passes over one filled level for every 20 anions, which in oxides usually puts it 0.2 to 0.7 eV under the highest, and with nitrogen can put it further. Its conduction edge passes over up to as many empty levels that are spread over fewer than ten atoms.", "run_times": ["r²SCAN and HSE06 on the channel's crystal (8 atoms): 8 s on 16 vCPUs (Intel Xeon).", "melt, quench and vibrations of the glass with PET-MAD, 6 runs (132 atoms): 3,853 to 4,611 s each on 4 vCPUs (AMD EPYC).", "r²SCAN relaxation of the glass in the DFT code, 6 runs (132 atoms): 146 to 517 s each on 16 vCPUs (AMD EPYC, Intel Xeon).", "levels of the glass in the DFT code, once with HSE06 and twice with dielectric-dependent PBE0, 6 runs (132 atoms): 343 to 592 s each on 16 vCPUs (Intel Xeon).", "melt and quench of the insulator on the channel with PET-MAD, 10 runs (301 atoms): 1,231 to 1,827 s each on 16 vCPUs (AMD EPYC).", "r²SCAN relaxation of the stack in the DFT code, 10 runs (397 atoms): 206 to 547 s each on 16 vCPUs (Intel Xeon)."]}